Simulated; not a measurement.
{"formula": "Y3CoGe7", "space_group": "Amm2", "property": "plasma frequency and Fermi velocity", "method": {"name": "r²SCAN", "program": "The DFT code and BoltzTraP2 26.3.1", "known_error": "In our tests on 28 metals, its plasma frequencies missed the measured ones by 13% in the median and were mostly too high, most of all in the magnets Fe and FeSn, at 1.7 and 2.6 times the measured."}, "notes": ["BoltzTraP2 interpolated the bands from 3220 irreducible k-points. The sums over the Fermi surface are at 300 K, without spin–orbit coupling. The plasma frequency is Drude's, unscreened. All electrons are taken to have one mean free path λ, which isn't calculated. Correlations that make electrons heavier are left out.", "The remaining notes are on the crystal's structure and ground state.", "r²SCAN puts the magnetic metals Cr, Fe and Co too low in energy beside many of their compounds, so one that has been made can seem unstable, most of all where that element is among its competing phases."], "values": {"plasma_frequency_eV": 3.71, "rms_fermi_velocity_1e5_m_per_s": 5.5, "resistivity_times_mean_free_path_1e-16_ohm_m2": 21.3, "lowest_plasma_frequency_eV": 2.02, "highest_plasma_frequency_eV": 4.48, "resistivity_times_mean_free_path_along_best_axis_1e-16_ohm_m2": 15.1, "resistivity_times_mean_free_path_along_worst_axis_1e-16_ohm_m2": 60.1}, "structure": {"cell": {"a": 4.142, "b": 4.063, "c": 25.279}, "sites": [["Y", "2a", 0, 0, 0], ["Y", "2a", 0, 0, 0.369], ["Y", "2b", 0.5, 0, 0.6858], ["Co", "2b", 0.5, 0, 0.8127], ["Ge", "2a", 0, 0, 0.1806], ["Ge", "2a", 0, 0, 0.5926], ["Ge", "2a", 0, 0, 0.7737], ["Ge", "2b", 0.5, 0, 0.0911], ["Ge", "2b", 0.5, 0, 0.2736], ["Ge", "2b", 0.5, 0, 0.4667], ["Ge", "2b", 0.5, 0, 0.9036]], "relaxed_in": "r²SCAN", "starting_structure": "a calculated one, made by putting other elements into a structure from the Materials Project or the Crystallography Open Database and relaxing it with the learned potential PET-OMat"}, "ground_state": {"method": "r²SCAN", "program": "dft", "energy_above_hull_meV_per_atom": 66, "magnetic_order": "none"}, "notes_on_the_results": {"notes": ["The plasma frequency is 4.48 eV along b, 4.13 along a and 2.02 along c, with a root mean square of 3.71. On their own k-mesh, these sums have 0.34 states per eV and atom at the Fermi level.", "The resistivity times λ is 15.1 × 10⁻¹⁶ Ω m² along b, 17.2 along a and 60.1 along c, with a harmonic mean of 21.3."]}, "run_times": {"this_property": ["r²SCAN single point with band energies, 10 runs (11 atoms, 200 k-points): from 16 s (bands at 96 k-points) to 1.7 min (bands at 1,610 k-points) on 16 vCPUs (AMD EPYC), summing to 8.0 min.", "BoltzTraP2, band interpolation and Boltzmann transport, 4 runs (11 atoms, 5 bands): from 3 s (96 irreducible k-points) to 9 s (1,169 irreducible k-points) on 4 vCPUs (AMD EPYC), summing to 20 s.", "BoltzTraP2, band interpolation and Boltzmann transport (11 atoms, 5 bands, 3,220 irreducible k-points): 39 s on 32 vCPUs (AMD EPYC).", "Together these used 2.5 vCPU-hours."]}}